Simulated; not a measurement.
{"formula": "Mg3AgAu", "space_group": "C2/m", "property": "Bader charges", "method": {"name": "r²SCAN, with Bader's analysis of the density", "program": "our DFT code", "known_error": "In our tests on over 100 crystals, our DFT code's and VASP's mean charges of an element differed by 0.01 e in the median, and by about 0.3 e at most, in perchlorates, where our DFT code's match a calculation with all the electrons."}, "notes": ["Sites are numbered by element in the order of the structure's list, and are given only where an element's atoms differ by 0.05 e or more.", "A Bader charge is not an oxidation state: in a salt it's usually smaller, and in an alloy it also counts how the atoms share the space.", "Our own script averages the atoms' charges, and gives any maximum of the density on a bond between two like atoms of a non-metal or metalloid to those atoms.", "Electrons between the atoms, as in an electride, count as an atom's unless the density has a maximum there.", "The values leave out spin–orbit coupling."], "values": {"mean_charges_e": {"Mg": 1.45, "Ag": -1.83, "Au": -2.53}, "charges_of_unlike_sites_e": {"Mg1": 1.58, "Mg2": 1.35, "Mg3": 1.43}, "mean_basin_volumes_Å3": {"Mg": 7.4, "Ag": 33.2, "Au": 37.5}}, "structure": {"cell": {"a": 16.733, "b": 3.369, "c": 6.729, "beta": 101.7}, "sites": [["Mg", "4i", 0.0001, 0, 0.2692], ["Mg", "4i", 0.1882, 0, 0.8476], ["Mg", "4i", 0.1908, 0, 0.342], ["Ag", "4i", 0.4068, 0, 0.9516], ["Au", "4i", 0.3935, 0, 0.4489]], "relaxed_in": "r²SCAN", "starting_structure": "a calculated one from the Alexandria database"}, "ground_state": {"method": "r²SCAN", "program": "our DFT code", "energy_above_hull_meV_per_atom": 45, "magnetic_order": "none"}, "run_times": {"this_property": ["Our DFT code, r²SCAN single point with Bader charges (10 atoms, 540 k-points): 16 s on 16 vCPUs (AMD EPYC)."]}}